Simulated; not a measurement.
{"formula": "HfNi4Au", "space_group": "F-43m", "property": "Mössbauer parameters", "of": {"nucleus": "197Au"}, "method": {"name": "r²SCAN", "program": "dft", "known_error": "In our tests on ten salts, and no alloy, its splittings missed the measured ones by 0.4 mm/s on average, and by as much where they were small."}, "notes": ["The parameters are for atoms at rest. They are calculated with harder PAW data than usual. Velocities are for the γ ray of 77.3 keV.", "The line was fitted to shifts from −1.47 to +2.45 mm/s, so one outside that range may be further off.", "The values leave out spin–orbit coupling."], "caution": "The crystal's structure or ground state is in some doubt; see the notes after the results.", "structure": {"cell": {"a": 6.752}, "sites": [["Hf", "4a", 0, 0, 0], ["Ni", "16e", 0.6245, 0.6245, 0.6245], ["Au", "4c", 0.25, 0.25, 0.25]], "relaxed_in": "r²SCAN", "starting_structure": "a calculated one, made by putting other elements into a structure from the Materials Project or the Crystallography Open Database and relaxing it with the learned potential PET-OMat"}, "values": {"sites": {"Au": {"isomer_shift_mm_per_s": null, "quadrupole_splitting_mm_per_s": 0}}}, "ground_state": {"method": "r²SCAN", "program": "dft", "energy_above_hull_meV_per_atom": 0, "magnetic_order": "none", "kind_of_order_is_decided_in_this_method": false}, "notes_on_the_results": {"notes": ["At Au the isomer shift comes out as +2.85 mm/s.", "By Löwdin's projections, Au's d orbitals hold 9.60 electrons. These counts move charge from anions to cations, so they compare only between sites with like neighbours, and to about 0.03 electron.", "The isomer shift is against a source in Pt, from the density at the nucleus by a straight line that is fitted to the measured shifts of 12 sites. It misses those by nearly a fifth of their range, so the shift isn't given as a value.", "The remaining notes are on the crystal's structure and ground state.", "The magnetic order is undecided, since the lowest states are too close to rank with confidence."]}, "run_times": {"this_property": ["r²SCAN single point with electric field gradients, 2 runs (6 atoms, 800 eV cutoff): 36 s (13×13×13 k-mesh) and 66 s (17×17×17 k-mesh) on 4 vCPUs (AMD EPYC).", "r²SCAN single point (6 atoms, 11×11×11 k-mesh): 17 s on 4 vCPUs (AMD EPYC).", "Together these used 7.9 vCPU-minutes."]}}